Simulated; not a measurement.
{"formula": "Zr4CoC2", "space_group": "Cmcm", "property": "magnetic ground state among collinear orders", "method": {"name": "r²SCAN", "program": "dft", "known_error": "On metals of V to Ni other than oxides and halides in our tests, it told rightly whether a magnet has a net moment or is an antiferromagnet in 82 of 96, made strong magnets' net moments 14% too large on average, and gave moments to 13 of 22 that have no magnetic order. Its competing phases and elements may have used any of our builds. Put on one zero, their energies agreed within 0.13 meV per atom in nine of ten, but about one magnetic run in fifty ended in another state."}, "notes": ["The moments are spins alone, and a site's is that within a sphere whose radius is about 0.4 of its atom's shortest bond.", "A label such as Zr2 counts that element's sites, in the structure's order.", "r²SCAN puts the magnetic metals Cr, Fe and Co too low in energy beside many of their compounds, so one that has been made can seem unstable, most of all where that element is among its competing phases.", "Plain r²SCAN's moments in the antiferromagnetic metals that we tested were about right where the measured ones are large, but 1 to 2 μB too high where those are about 2 μB or less. Plain r²SCAN also gives moments, small or large, to many metals that have no magnetic order."], "caution": "Some of these results are doubtful; see the notes after them.", "structure": {"cell": {"a": 3.33, "b": 11.128, "c": 11.88}, "sites": [["Zr", "4a", 0, 0, 0], ["Zr", "4c", 0, 0.4398, 0.25], ["Zr", "8f", 0, 0.27, 0.6111], ["Co", "4c", 0, 0.1118, 0.25], ["C", "8f", 0, 0.3648, 0.0602]], "relaxed_in": "r²SCAN", "starting_structure": "a calculated one from the Alexandria database"}, "values": {"magnetic_order": "antiferromagnetic", "kind_of_order_is_decided_in_this_method": true, "net_moment_μB_per_formula_unit": 0.0, "site_moments_μB": {"Zr2": [0.07, -0.07], "Zr3": [0.04, -0.04], "Co": [0.82, -0.82]}, "list_of_orders": [{"order": "the ground state's order (spins opposed in all of the Co–Co pairs at 5.79 Å and all at 6.43 Å)", "energy_meV_per_magnetic_atom": -6.2}, {"order": "spins opposed in none of the Co–Co pairs at 5.79 Å and all at 6.43 Å", "energy_meV_per_magnetic_atom": -5.7}, {"order": "spins opposed in none of the Co–Co pairs at 5.79 Å and half at 6.43 Å (0.6 μB on Co)", "energy_meV_per_magnetic_atom": -4.1}, {"order": "spins opposed in all of the Co–Co pairs at 5.79 Å and half at 6.43 Å (0.7 μB on Co)", "energy_meV_per_magnetic_atom": -3.7}, {"order": "no moments", "energy_meV_per_magnetic_atom": 0}]}, "ground_state": {"method": "r²SCAN", "program": "dft", "energy_above_hull_meV_per_atom": 81}, "notes_on_the_results": {"notes": ["By their coarse meshes of k-points, the list's energies can be several meV off.", "Spins are parallel out to 3.33 Å, and opposed in all of the Co–Co pairs at 5.81 Å and in all at 6.44 Å. The spins form (010) layers 2.5 to 3.1 Å apart, two up and two down. DFT often gives a metal weak moments that the real one lacks, so this one's may not be real.", "This is the lowest state found from 11 collinear starts. The list's distances and energies, per Co, are from rougher runs with fewer k-points, on the structure relaxed from parallel spins. With the two compared states relaxed and with the full k-points, this state lies 7.7 meV per Co below parallel spins. The list leaves out further states, from −2.1 up."]}}